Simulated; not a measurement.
{"formula": "TiNb2Mn", "space_group": "I4/mmm", "property": "plasma frequency and Fermi velocity", "method": {"name": "r²SCAN", "program": "The DFT code and BoltzTraP2 26.3.1", "known_error": "In our tests on 28 metals, its plasma frequencies missed the measured ones by 13% in the median and were mostly too high, most of all in the magnets Fe and FeSn, at 1.7 and 2.6 times the measured."}, "notes": ["BoltzTraP2 interpolated the bands from 387 irreducible k-points. The sums over the Fermi surface are at 300 K, without spin–orbit coupling. The plasma frequency is Drude's, unscreened. All electrons are taken to have one mean free path λ, which isn't calculated. Correlations that make electrons heavier are left out."], "structure": {"cell": {"a": 4.327, "c": 13.447}, "sites": [["Ti", "4e", 0, 0, 0.1439], ["Nb", "4c", 0, 0.5, 0], ["Nb", "4e", 0, 0, 0.3619], ["Mn", "4d", 0, 0.5, 0.25]], "relaxed_in": "r²SCAN", "starting_structure": "a calculated one from the Alexandria database"}, "values": {"plasma_frequency_eV": 4.85, "rms_fermi_velocity_1e5_m_per_s": 4.27, "resistivity_times_mean_free_path_1e-16_ohm_m2": 9.62, "lowest_plasma_frequency_eV": 3.28, "highest_plasma_frequency_eV": 5.47, "resistivity_times_mean_free_path_along_best_axis_1e-16_ohm_m2": 7.57, "resistivity_times_mean_free_path_along_worst_axis_1e-16_ohm_m2": 20.9}, "ground_state": {"method": "r²SCAN", "program": "dft", "energy_above_hull_meV_per_atom": 87, "magnetic_order": "none"}, "notes_on_the_results": {"notes": ["The plasma frequency is 5.47 eV in the ab plane and 3.28 along c, with a root mean square of 4.85. On their own k-mesh, these sums have 0.78 states per eV and atom at the Fermi level.", "The resistivity times λ is 7.57 × 10⁻¹⁶ Ω m² in the ab plane and 20.9 along c, with a harmonic mean of 9.62."]}, "run_times": {"this_property": ["r²SCAN single point with band energies, 2 runs (8 atoms, 400 k-points): 11 s (bands at 65 k-points) and 18 s (bands at 161 k-points) on 4 vCPUs (AMD EPYC).", "r²SCAN single point with band energies, 3 runs (8 atoms, 400 k-points): from 11 s (bands at 320 k-points) to 12 s (bands at 387 k-points) on 16 vCPUs (AMD EPYC), summing to 34 s.", "BoltzTraP2, band interpolation and Boltzmann transport, 3 runs (8 atoms, 8 bands): from 6 s (65 irreducible k-points) to 8 s (387 irreducible k-points) on 4 vCPUs (AMD EPYC), summing to 21 s.", "Together these used 12 vCPU-minutes."]}}